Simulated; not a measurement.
{"formula": "C4H10N4O6", "space_group": "P2_1/c", "property": "relaxed structure and formation energy", "method": {"name": "r²SCAN+rVV10", "program": "dft", "known_error": "On molecular and organic crystals with hydrogen in our tests, none with a Hubbard U, it put 14 formation energies 0.1 eV per atom below their measured enthalpies, and made volumes 5% too small, on average. Its competing phases and elements may have used any of our builds. Put on one zero, their energies agreed within 0.13 meV per atom in nine of ten, but about one magnetic run in fifty ended in another state."}, "notes": ["A learned potential took the relaxation's first steps, and DFT finished it. No distortion of lower symmetry was looked for, except any that an order of spins or orbitals brings, so the crystal may be unstable against one.", "The hull is built from a list of measured and predicted phases of these elements, in the same method. Most of those were relaxed by a learned potential and then loosely by DFT, which in a few left the potential's cell as it was.", "The formation energy leaves out zero-point energy, which matters with so much hydrogen, and in our tests those of compounds rich in N–H bonds lay 0.06 to 0.19 eV per atom below their measured enthalpies.", "The cohesive energy is relative to free atoms, and not to free molecules.", "An organic compound can lie far above the hull and still keep, since its bonds change only over high barriers.", "The groups are judged by their atoms' distances, and leave out bonds to metals.", "A label such as C1 counts that element's sites, in the structure's order.", "The formation energy is relative to graphite, H₂ molecules, O₂ molecules and N₂ molecules.", "Our list of phases has no other structure of this formula, so none was compared.", "In a crystal of molecules, the gap in r²SCAN+rVV10 was typically 35 to 45% narrower than by G₀W₀ in our tests."], "structure": {"cell": {"a": 4.958, "b": 12.353, "c": 6.581, "beta": 94.47}, "sites": [["C", "4e", 0.1265, 0.0279, 0.0505], ["C", "4e", 0.2245, 0.6309, 0.1265], ["H", "4e", 0.0615, 0.2286, 0.5153], ["H", "4e", 0.1113, 0.0879, 0.5504], ["H", "4e", 0.3197, 0.7085, 0.6711], ["H", "4e", 0.4571, 0.4986, 0.7268], ["H", "4e", 0.4596, 0.197, 0.2057], ["O", "4e", 0.1646, 0.1249, 0.031], ["O", "4e", 0.2862, 0.5384, 0.655], ["O", "4e", 0.2921, 0.5337, 0.1692], ["N", "4e", -0.0051, 0.6512, 0.0142], ["N", "4e", 0.3806, 0.714, 0.1941]], "relaxed_in": "r²SCAN+rVV10", "before_relaxation": {"source": "a measured one from the Crystallography Open Database", "space_group": "P2_1/c", "cell": {"a": 5.045, "b": 12.375, "c": 6.856, "beta": 96.29}, "sites": [["C", "4e", 0.1253, 0.0278, 0.0519], ["C", "4e", 0.2284, 0.6305, 0.1284], ["H", "4e", 0.0551, 0.2283, 0.5143], ["H", "4e", 0.1086, 0.0885, 0.5465], ["H", "4e", 0.3121, 0.7102, 0.6675], ["H", "4e", 0.4445, 0.5008, 0.7135], ["H", "4e", 0.4562, 0.1984, 0.2059], ["O", "4e", 0.1585, 0.1252, 0.0372], ["O", "4e", 0.2869, 0.5388, 0.6515], ["O", "4e", 0.2952, 0.5332, 0.1704], ["N", "4e", 0.0017, 0.6508, 0.0149], ["N", "4e", 0.3808, 0.7139, 0.1977]]}}, "values": {"formation_energy_eV_per_atom": -0.758, "energy_above_hull_meV_per_atom": 50, "cohesive_energy_eV_per_atom": 4.53, "band_gap_eV": 3.73, "gap_is_direct": true, "least_direct_gap_eV": 3.73, "density_g_per_cm3": 1.74, "volume_Å3_per_atom": 8.37, "magnetic_order": "none", "covalent_groups_of_non_metals_per_formula_unit": {"C2H2O4": 1, "CH4N2O": 2}, "dimensions_of_bonding": 0, "is_polar": false, "nearest_neighbours_Å": {"H–N": 1.01, "H–O": 1.06, "C–O": 1.22}, "neighbours": {"C1": "2 O at 1.22 and 1.30 Å (126° apart) and 1 C at 1.54 Å", "C2": "1 O at 1.27 Å and 2 N at 1.33 and 1.34 Å", "H1, H2 and H5": "1 N at 1.01 to 1.02 Å, facing 1 O at 1.88 to 2.00 Å (N–H···O 165 to 177°)", "H3": "1 N at 1.01 Å, facing 1 O at 2.11 Å (N–H···O 166°)", "H4": "1 O at 1.06 Å, facing 1 O at 1.43 Å (O–H···O 169°)", "O1 and O3": "1 C at 1.22 to 1.27 Å", "O2": "1 H at 1.06 Å and 1 C at 1.30 Å", "N1 and N2": "2 H at 1.01 to 1.02 Å (120 to 121° apart) and 1 C at 1.33 to 1.34 Å"}, "lowest_mixture_of_other_formulas": [{"formula": "NH4HCO3", "space_group": "Pccn", "share_of_atoms": 0.833, "formation_energy_eV_per_atom": -0.965, "structure_is_from": "the Materials Project"}, {"formula": "N2", "space_group": "P4_2/mnm", "share_of_atoms": 0.083, "formation_energy_eV_per_atom": -0.047, "structure_is_from": "the Materials Project"}, {"formula": "C", "share_of_atoms": 0.083}], "energy_above_that_mixture_meV_per_atom": 50}, "measured": ["Measured at 80 K: a = 5.045 Å, b = 12.375 Å, c = 6.856 Å and β = 96.29° (Krawczuk et al., Crystal Growth & Design, 2015; COD 4516514). The relaxed volume is 5.5% smaller. In the measured cell, the relaxed fractional coordinates put every atom but H within 0.06 Å of its measured place, and every H within 0.11 Å. A measured place of H is often rough, above all where it was found with X-rays, which hardly see H and put it too near the atom that it is bonded to.", "Measured: volume 8.86 Å³/atom (80 K, diffraction)."], "notes_on_the_results": {"notes": ["Its volume ends 6% smaller than in the measured structure from which it began. The calculation leaves out thermal and zero-point expansion.", "The strongest bonds, judged by their lengths, form separate C₂H₂O₄ and CH₄ON₂ groups, and the shortest contact between those is H–O at 1.43 Å. Between atoms other than H it is O–O at 2.48 Å.", "The relaxed crystal is itself among the listed phases, and the Materials Project or the COD lists a sample in its space group.", "No moments survive from a start with parallel spins.", "The band gap is direct, at the zone-boundary point k = (0.5, 0, 0). Here k is in the reciprocal axes of the conventional cell."]}, "run_times": {"relaxation_and_ground_state": ["The learned potential PET-MAD, first guess at the structure, which DFT may not use (48 atoms): 28 s on 4 vCPUs (AMD EPYC).", "r²SCAN+rVV10 single point (48 atoms, 20 k-points, spin-polarised): 10 s on 16 vCPUs (AMD EPYC).", "r²SCAN+rVV10 relaxation, 3 runs (48 atoms): from 9 s (24 k-points, 2 steps) to 24 s (20 k-points, 12 steps) on 16 vCPUs (AMD EPYC), summing to 50 s.", "r²SCAN+rVV10 single point with band energies, 3 runs (48 atoms, 24 k-points): from 7 s (bands at 8 k-points) to 19 s (bands at 84 k-points) on 16 vCPUs (AMD EPYC), summing to 34 s.", "Together these used 27 vCPU-minutes."]}}